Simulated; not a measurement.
{"series": "Ions by the loss of F from ZrF₄₋ₙClₙ, in the gas", "what_changes": "the number of F ligands that Cl replaces, n", "about": "These values are gathered from the members' own records, and the series may have further members that aren't given here. A pair of members is compared in the methods that have both. The methods disagree on it if two put it in opposite orders, each by more than any stated margin, and it's otherwise too close to tell if one is within that margin. Signs are counted likewise. A percentage is null where the mean size is within the margin. Agreement between methods doesn't show that they're right.", "quantities": [{"quantity": "the threshold at 0 K of dissociative attachment, with the electron on what is lost, in eV", "methods_and_checks": ["A threshold is the least energy that an electron has to bring for the parts at rest, with no barrier or resonance calculated, and a negative one means that the step gives out energy. Single points in PySCF, in a triple-zeta basis with diffuse functions (quadruple zeta for CCSD(T)), on ωB97X-D3(BJ) structures, with a shared spin–orbit shift and, unless the value is vertical, zero-point energy. A member may never have been made. Each ion has the lowest form that any start reached. Other isomers weren't searched for, and may lie lower. Thresholds of attachment aren't checked against measurements."], "members": [{"member": "e⁻ + ZrF4 → ZrF3 + F⁻", "ωB97M-V": 3.37, "PBE0-D3(BJ)": 3.35, "r²SCAN-D4": 3.42, "B2GP-PLYP-D3(BJ)": 3.35, "CCSD(T)": 3.41}, {"member": "e⁻ + ZrF3Cl → ZrF2Cl + F⁻", "ωB97M-V": 3.29, "PBE0-D3(BJ)": 3.28, "r²SCAN-D4": 3.36, "B2GP-PLYP-D3(BJ)": 3.28, "CCSD(T)": 3.32}, {"member": "e⁻ + ZrF2Cl2 → ZrFCl2 + F⁻", "ωB97M-V": 3.21, "PBE0-D3(BJ)": 3.21, "r²SCAN-D4": 3.3, "B2GP-PLYP-D3(BJ)": 3.2, "CCSD(T)": 3.25}, {"member": "e⁻ + ZrFCl3 → ZrCl3 + F⁻", "ωB97M-V": 3.14, "PBE0-D3(BJ)": 3.15, "r²SCAN-D4": 3.24, "B2GP-PLYP-D3(BJ)": 3.14, "CCSD(T)": 3.18}], "agreement": {"margin": 0.05, "all methods": {"on_each_member's_sign": {"agree": 4, "disagree": 0}, "on_each_pair's_order": {"agree": 6, "disagree": 0}}, "PBE0-D3(BJ) against ωB97M-V": {"on_each_member's_sign": {"agree": 4, "disagree": 0}, "on_each_pair's_order": {"agree": 6, "disagree": 0}, "mean_difference": -0.005, "mean_absolute_difference_as_percent_of_the_mean_size": 0.3, "mean_absolute_difference_in_changes_between_members_as_percent_of_their_mean_size": 13.0}, "r²SCAN-D4 against ωB97M-V": {"on_each_member's_sign": {"agree": 4, "disagree": 0}, "on_each_pair's_order": {"agree": 6, "disagree": 0}, "mean_difference": 0.0775, "mean_absolute_difference_as_percent_of_the_mean_size": 2.4, "mean_absolute_difference_in_changes_between_members_as_percent_of_their_mean_size": 22.1}, "B2GP-PLYP-D3(BJ) against ωB97M-V": {"on_each_member's_sign": {"agree": 4, "disagree": 0}, "on_each_pair's_order": {"agree": 6, "disagree": 0}, "mean_difference": -0.01, "mean_absolute_difference_as_percent_of_the_mean_size": 0.3, "mean_absolute_difference_in_changes_between_members_as_percent_of_their_mean_size": 7.8}, "CCSD(T) against ωB97M-V": {"on_each_member's_sign": {"agree": 4, "disagree": 0}, "on_each_pair's_order": {"agree": 6, "disagree": 0}, "mean_difference": 0.0375, "mean_absolute_difference_as_percent_of_the_mean_size": 1.2, "mean_absolute_difference_in_changes_between_members_as_percent_of_their_mean_size": 3.9}}}, {"quantity": "the threshold at 0 K of dissociative ionisation, in eV", "methods_and_checks": ["A threshold is the least energy that an electron has to bring for the parts at rest, with no barrier or resonance calculated, and a negative one means that the step gives out energy. Single points in PySCF, in a triple-zeta basis with diffuse functions (quadruple zeta for CCSD(T)), on ωB97X-D3(BJ) structures, with a shared spin–orbit shift and, unless the value is vertical, zero-point energy. A member may never have been made. Each ion has the lowest form that any start reached. Other isomers weren't searched for, and may lie lower. The check that follows covers only the members that are marked as within it. On 16 measured thresholds of dissociative ionisation (of halomethanes, three hydrides and three carbonyls), ωB97M-V is off by a mean of 0.25 eV (2.1%), which passes the limit of 3% that was set beforehand, as do its trends."], "members": [{"member": "e⁻ + ZrF4 → ZrF3⁺ + F + 2 e⁻", "ωB97M-V": 14.59, "PBE0-D3(BJ)": 14.49, "r²SCAN-D4": 14.56, "B2GP-PLYP-D3(BJ)": 14.65, "CCSD(T)": 14.69}, {"member": "e⁻ + ZrF3Cl → ZrF2Cl⁺ + F + 2 e⁻", "ωB97M-V": 14.53, "PBE0-D3(BJ)": 14.4, "r²SCAN-D4": 14.49, "B2GP-PLYP-D3(BJ)": 14.56, "CCSD(T)": 14.61}, {"member": "e⁻ + ZrF2Cl2 → ZrFCl2⁺ + F + 2 e⁻", "ωB97M-V": 14.45, "PBE0-D3(BJ)": 14.3, "r²SCAN-D4": 14.4, "B2GP-PLYP-D3(BJ)": 14.45, "CCSD(T)": 14.52}, {"member": "e⁻ + ZrFCl3 → ZrCl3⁺ + F + 2 e⁻", "ωB97M-V": 14.36, "PBE0-D3(BJ)": 14.18, "r²SCAN-D4": 14.3, "B2GP-PLYP-D3(BJ)": 14.33, "CCSD(T)": 14.41}], "agreement": {"margin": 0.05, "all methods": {"on_each_member's_sign": {"agree": 4, "disagree": 0}, "on_each_pair's_order": {"agree": 6, "disagree": 0}}, "PBE0-D3(BJ) against ωB97M-V": {"on_each_member's_sign": {"agree": 4, "disagree": 0}, "on_each_pair's_order": {"agree": 6, "disagree": 0}, "mean_difference": -0.14, "mean_absolute_difference_as_percent_of_the_mean_size": 1.0, "mean_absolute_difference_in_changes_between_members_as_percent_of_their_mean_size": 33.8}, "r²SCAN-D4 against ωB97M-V": {"on_each_member's_sign": {"agree": 4, "disagree": 0}, "on_each_pair's_order": {"agree": 6, "disagree": 0}, "mean_difference": -0.045, "mean_absolute_difference_as_percent_of_the_mean_size": 0.3, "mean_absolute_difference_in_changes_between_members_as_percent_of_their_mean_size": 13.0}, "B2GP-PLYP-D3(BJ) against ωB97M-V": {"on_each_member's_sign": {"agree": 4, "disagree": 0}, "on_each_pair's_order": {"agree": 6, "disagree": 0}, "mean_difference": 0.015, "mean_absolute_difference_as_percent_of_the_mean_size": 0.2, "mean_absolute_difference_in_changes_between_members_as_percent_of_their_mean_size": 39.0}, "CCSD(T) against ωB97M-V": {"on_each_member's_sign": {"agree": 4, "disagree": 0}, "on_each_pair's_order": {"agree": 6, "disagree": 0}, "mean_difference": 0.075, "mean_absolute_difference_as_percent_of_the_mean_size": 0.5, "mean_absolute_difference_in_changes_between_members_as_percent_of_their_mean_size": 20.8}}}, {"quantity": "the threshold at 0 K of dissociative attachment, with the electron on what remains, in eV", "methods_and_checks": ["A threshold is the least energy that an electron has to bring for the parts at rest, with no barrier or resonance calculated, and a negative one means that the step gives out energy. Single points in PySCF, in a triple-zeta basis with diffuse functions (quadruple zeta for CCSD(T)), on ωB97X-D3(BJ) structures, with a shared spin–orbit shift and, unless the value is vertical, zero-point energy. A member may never have been made. Each ion has the lowest form that any start reached. Other isomers weren't searched for, and may lie lower. Thresholds of attachment aren't checked against measurements."], "members": [{"member": "e⁻ + ZrF4 → ZrF3⁻ + F", "ωB97M-V": 5.7, "PBE0-D3(BJ)": 5.68, "r²SCAN-D4": 5.88, "B2GP-PLYP-D3(BJ)": 5.69, "CCSD(T)": 5.63}, {"member": "e⁻ + ZrF3Cl → ZrF2Cl⁻ + F", "ωB97M-V": 5.47, "PBE0-D3(BJ)": 5.49, "r²SCAN-D4": 5.71, "B2GP-PLYP-D3(BJ)": 5.5, "CCSD(T)": 5.42}, {"member": "e⁻ + ZrF2Cl2 → ZrFCl2⁻ + F", "note": "The methods disagree on the spin of ZrFCl2⁻: the triplet is lower in r²SCAN-D4, by up to 0.02 eV. The relaxed ZrFCl2⁻ is taken as the singlet in every method.", "ωB97M-V": 5.24, "PBE0-D3(BJ)": 5.3, "r²SCAN-D4": 5.54, "B2GP-PLYP-D3(BJ)": 5.3, "CCSD(T)": 5.23}, {"member": "e⁻ + ZrFCl3 → ZrCl3⁻ + F", "note": "The methods disagree on the spin of ZrCl3⁻: the triplet is lower in PBE0-D3(BJ), by up to 0.02 eV. The relaxed ZrCl3⁻ is taken as the singlet in every method. In the reference determinant of B2GP-PLYP-D3(BJ), ZrCl3⁻ is a mixture of spins (⟨S²⟩ is 0.62, against 0.00 for a pure singlet), which makes B2GP-PLYP-D3(BJ) less sure.", "ωB97M-V": 5.06, "PBE0-D3(BJ)": 5.08, "r²SCAN-D4": 5.25, "B2GP-PLYP-D3(BJ)": 5.2, "CCSD(T)": 5.07}], "agreement": {"margin": 0.05, "all methods": {"on_each_member's_sign": {"agree": 4, "disagree": 0}, "on_each_pair's_order": {"agree": 6, "disagree": 0}}, "PBE0-D3(BJ) against ωB97M-V": {"on_each_member's_sign": {"agree": 4, "disagree": 0}, "on_each_pair's_order": {"agree": 6, "disagree": 0}, "mean_difference": 0.02, "mean_absolute_difference_as_percent_of_the_mean_size": 0.6, "mean_absolute_difference_in_changes_between_members_as_percent_of_their_mean_size": 11.2}, "r²SCAN-D4 against ωB97M-V": {"on_each_member's_sign": {"agree": 4, "disagree": 0}, "on_each_pair's_order": {"agree": 6, "disagree": 0}, "mean_difference": 0.228, "mean_absolute_difference_as_percent_of_the_mean_size": 4.2, "mean_absolute_difference_in_changes_between_members_as_percent_of_their_mean_size": 19.1}, "B2GP-PLYP-D3(BJ) against ωB97M-V": {"on_each_member's_sign": {"agree": 4, "disagree": 0}, "on_each_pair's_order": {"agree": 6, "disagree": 0}, "mean_difference": 0.055, "mean_absolute_difference_as_percent_of_the_mean_size": 1.1, "mean_absolute_difference_in_changes_between_members_as_percent_of_their_mean_size": 22.3}, "CCSD(T) against ωB97M-V": {"on_each_member's_sign": {"agree": 4, "disagree": 0}, "on_each_pair's_order": {"agree": 6, "disagree": 0}, "mean_difference": -0.03, "mean_absolute_difference_as_percent_of_the_mean_size": 0.7, "mean_absolute_difference_in_changes_between_members_as_percent_of_their_mean_size": 13.0}}}]}